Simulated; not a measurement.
{"formula": "C22H30CdCl2N10O6S2", "space_group": "P-1", "property": "band gap", "method": {"name": "HSE06, without phonons or spin–orbit coupling, but for the values that name the coupling", "program": "dft", "known_error": ""}, "notes": ["HSE06's band edges were sought on its k-mesh, at points where the ground state's bands lie at or near their edges, and where its own levels pointed to a narrower gap. So a place that symmetry doesn't fix is usually taken from those bands, and is only rough.", "Coordinates of k are in the reciprocal axes of the conventional cell."], "values": {"band_gap_eV": 2.71, "gap_type": "indirect", "valence_top_at": "zone-boundary point k = (0.5, 0, −0.5)", "conduction_bottom_at": "zone-boundary point k = (0, 0, 0.5)", "least_direct_gap_eV": 2.79, "least_direct_gap_at": "near k = (−0.21, 0.31, 0.45)", "band_gap_with_spin_orbit_eV": 2.71}, "structure": {"cell": {"a": 8.735, "b": 9.524, "c": 10.398, "alpha": 98.71, "beta": 112.37, "gamma": 104.67}, "sites": [["Cd", "1a", 0, 0, 0], ["C", "2i", 0.0531, 0.5873, 0.6839], ["C", "2i", 0.0582, 0.4508, 0.7148], ["C", "2i", 0.2196, 0.0435, 0.324], ["C", "2i", 0.2036, 0.7023, 0.708], ["C", "2i", 0.2175, 0.4268, 0.7661], ["C", "2i", 0.2415, 0.7346, 0.0657], ["C", "2i", 0.2886, 0.0305, 0.5682], ["C", "2i", 0.363, 0.6784, 0.7614], ["C", "2i", 0.3712, 0.5397, 0.7879], ["C", "2i", 0.4591, 0.4805, 0.1641], ["C", "2i", 0.4917, 0.2211, 0.5182], ["O", "2i", 0.1222, 0.2846, 0.4325], ["O", "2i", 0.2404, 0.4721, 0.3665], ["O", "2i", 0.24, 0.1003, 0.2289], ["N", "2i", 0.1146, 0.388, 0.3753], ["N", "2i", 0.2778, 0.612, 0.1008], ["N", "2i", 0.3358, 0.0877, 0.4621], ["N", "2i", 0.3704, 0.8503, 0.0755], ["N", "2i", 0.4412, 0.6053, 0.1396], ["H", "2i", 0.0618, 0.6343, 0.3023], ["H", "2i", 0.0999, 0.9494, 0.298], ["H", "2i", 0.1647, 0.9358, 0.5136], ["H", "2i", 0.1755, 0.52, 0.0866], ["H", "2i", 0.194, 0.809, 0.6897], ["H", "2i", 0.2247, 0.3212, 0.7906], ["H", "2i", 0.2734, 0.1192, 0.6375], ["H", "2i", 0.3387, 0.9346, 0.0331], ["H", "2i", 0.3485, 0.3867, 0.1534], ["H", "2i", 0.3921, -0.0065, 0.6365], ["H", "2i", 0.3995, 0.7973, 0.3981], ["H", "2i", 0.4665, 0.3185, 0.5646], ["H", "2i", 0.4897, 0.8402, 0.0935], ["H", "2i", 0.484, 0.7668, 0.7847], ["H", "2i", 0.5251, 0.2437, 0.4313], ["S", "2i", 0.03, 0.7299, 0.0163], ["Cl", "2i", 0.2285, 0.0751, 0.8961]], "relaxed_in": "r²SCAN+rVV10", "starting_structure": "a measured one from the Crystallography Open Database"}, "ground_state": {"method": "r²SCAN+rVV10", "program": "dft", "energy_above_hull_meV_per_atom": 299, "band_gap_eV": 1.98, "magnetic_order": "none"}, "notes_on_the_results": {"notes": ["Spin–orbit coupling doesn't change the gap in r²SCAN on this structure, and so is taken not to change HSE06's.", "The remaining notes are on the crystal's structure and ground state.", "Its volume ends 6% smaller than in the measured structure from which it began. The calculation leaves out thermal and zero-point expansion."]}, "run_times": {"this_property": ["HSE06 single point with band energies (73 atoms, 12 k-points, bands at 8 k-points): 70 s on 32 vCPUs (Intel Xeon).", "r²SCAN single point, 2 runs (73 atoms): 16 s (18 k-points) and 62 s (64 k-points) on 16 vCPUs (Intel Xeon).", "r²SCAN single point with band energies, 3 runs (73 atoms, 18 k-points): from 27 s (bands at 15 k-points) to 46 s (bands at 59 k-points) on 16 vCPUs (Intel Xeon), summing to 1.8 min.", "r²SCAN+SOC single point with band energies (73 atoms, 18 k-points, with a search for the band edges over many further k-points): 28 s on 16 vCPUs (AMD EPYC).", "Together these used 94 vCPU-minutes.", "Of these, the runs added for a study of the band edges with spin–orbit coupling (methods run: r²SCAN, r²SCAN+SOC) used 56 vCPU-minutes.", "A calculation may also rest on runs that weren't added for it."]}}